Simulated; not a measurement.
{"formula": "Na2Si2Se5", "space_group": "Cmcm", "property": "relaxed structure and formation energy", "method": {"name": "r²SCAN+rVV10", "program": "dft"}, "notes": ["A learned potential took the relaxation's first steps, and DFT finished it. No distortion of lower symmetry was looked for, except any that an order of spins or orbitals brings, so the crystal may be unstable against one.", "The hull is built from a list of measured and predicted phases of these elements, in the same method. Most of those were relaxed by a learned potential and then loosely by DFT, which in a few left the potential's cell as it was.", "A label such as Na1 counts that element's sites, in the structure's order.", "The formation energy is relative to bcc Na, diamond Si and trigonal Se.", "Our list of phases has no other structure of this formula, so none was compared.", "The gap in r²SCAN+rVV10 is typically 20 to 30% too narrow, by our tests."], "structure": {"cell": {"a": 13.348, "b": 13.064, "c": 10.853}, "sites": [["Na", "8e", 0.1506, 0, 0], ["Na", "8g", 0.1705, 0.2453, 0.25], ["Si", "8f", 0, 0.2529, 0.5816], ["Si", "8g", 0.1352, 0.5478, 0.25], ["Se", "4c", 0, 0.4422, 0.25], ["Se", "4c", 0, 0.8511, 0.25], ["Se", "8f", 0, 0.1548, 0.0842], ["Se", "8g", 0.2282, 0.9535, 0.25], ["Se", "16h", 0.1426, 0.3516, 0.5762]], "relaxed_in": "r²SCAN+rVV10", "before_relaxation": {"source": "a calculated one from the Materials Project", "space_group": "Cmcm", "cell": {"a": 13.36, "b": 13.313, "c": 10.962}, "sites": [["Na", "8e", 0.1482, 0, 0], ["Na", "8g", 0.1714, 0.2499, 0.25], ["Si", "8f", 0, 0.2538, 0.5828], ["Si", "8g", 0.1356, 0.5504, 0.25], ["Se", "4c", 0, 0.447, 0.25], ["Se", "4c", 0, 0.8482, 0.25], ["Se", "8f", 0, 0.1576, 0.0815], ["Se", "8g", 0.2284, 0.9571, 0.25], ["Se", "16h", 0.1428, 0.3504, 0.5782]]}}, "values": {"formation_energy_eV_per_atom": -0.848, "energy_above_hull_meV_per_atom": 0, "cohesive_energy_eV_per_atom": 3.67, "band_gap_eV": 2.95, "gap_is_direct": false, "least_direct_gap_eV": 2.99, "density_g_per_cm3": 3.49, "volume_Å3_per_atom": 26.29, "magnetic_order": "none", "dimensions_of_bonding": 3, "is_polar": false, "nearest_neighbours_Å": {"Si–Se": 2.2, "Na–Se": 2.97}, "neighbours": {"Na1": "6 Se (2 at 2.97, 2 at 2.99 and 2 at 3.47 Å) [NaSe₆ octahedron, uneven bonds, angles 68 to 112°; 2 more Se at 3.90 Å]", "Na2": "6 Se at 3.04 to 3.43 Å [3 more Se at 3.82 to 3.89 Å]", "Si1 and Si2": "4 Se at 2.20 to 2.30 Å [SiSe₄ tetrahedron]", "Se1 and Se5": "2 Si at 2.27 to 2.30 Å (105° apart) and 2 Na at 3.37 to 3.47 Å", "Se2": "2 Si at 2.28 Å (107° apart)", "Se3": "1 Si at 2.21 Å and 4 Na (2 at 2.99 and 2 at 3.13 Å)", "Se4": "1 Si at 2.20 Å and 3 Na (2 at 2.97 and 1 at 3.04 Å)"}, "shortest_distances_of_other_pairs_Å": {"Si–Si": 3.61, "Na–Si": 3.66}, "lowest_mixture_of_other_formulas": [{"formula": "Na2SiSe3", "space_group": "P2_1/c", "share_of_atoms": 0.667, "formation_energy_eV_per_atom": -1.006, "structure_is_by_analogy": true}, {"formula": "SiSe2", "space_group": "P2_1/c", "share_of_atoms": 0.333, "formation_energy_eV_per_atom": -0.504, "structure_is_by_analogy": true}], "energy_above_that_mixture_meV_per_atom": -9}, "measured": ["Measured on Na4Si4Se10 (phase not stated): density 3.44 g/cm³ (orthorhombic, calculated from lattice parameters, X-ray).", "Measured on Na4Si4Se10 (phase not stated): density 3.47 g/cm³ (orthorhombic, experimental density)."], "notes_on_the_results": {"notes": ["Its formula gives only the ratio of its atoms. Judged by their distances, some form Si4Se10 groups.", "Through its 6 Se, Na1 shares edges with 3 Na and 2 Si, and corners with 6 Na (Na–Se–Na 110 to 157°) and 4 Si. Through its 6 Se, Na2 shares a face with 1 Na, edges with 2 Na and 2 Si, and corners with 4 Na (Na–Se–Na 110 to 157°) and 5 Si. Through its 4 Se, Si1 shares corners with 8 Na and 3 Si (Si–Se–Si 105 to 107°). Through its 4 Se, Si2 shares edges with 4 Na, and corners with 1 Na and 3 Si (Si–Se–Si 105°).", "The SiSe₂ in the mixture lies 15 meV per atom below a measured form, which is in space group Ibam (COD 2107125).", "The relaxed crystal is itself among the listed phases, one from the Materials Project, and the Materials Project or the COD lists a sample in its space group.", "No moments survive from a start with parallel spins.", "The band gap is indirect, from a point near k = (0, 0.67, 0) to the zone-boundary point k = (1, 0, 0). At their nearest, the two edges' k-points lie 0.16 Å⁻¹ apart. The least direct gap lies at a point near k = (0, 0.87, 0). Here k is in the reciprocal axes of the conventional cell."], "on_the_method": {"known_error": "On compounds with a large volume per atom in our tests, it missed measured formation enthalpies by 0.06 eV per atom and volumes by 1.7% on average. Its competing phases and elements may have used any of our builds. Put on one zero, their energies agreed within 0.13 meV per atom in nine of ten, but about one magnetic run in fifty ended in another state."}}, "run_times": {"relaxation_and_ground_state": ["The learned potential PET-MAD, first guess at the structure, which DFT may not use (36 atoms): 12 s on 4 vCPUs (AMD EPYC).", "r²SCAN+rVV10 single point, 2 runs (36 atoms): 12 s (48 k-points) and 19 s (16 k-points, spin-polarised) on 16 vCPUs (AMD EPYC).", "r²SCAN+rVV10 relaxation (36 atoms, 16 k-points, 6 steps): 25 s on 16 vCPUs (AMD EPYC).", "r²SCAN+rVV10 single point with band energies, 3 runs (36 atoms, 16 k-points): from 19 s (bands at 16 k-points) to 24 s (bands at 29 k-points) on 16 vCPUs (AMD EPYC), summing to 65 s.", "Together these used 33 vCPU-minutes."]}}